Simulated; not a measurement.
{"formula": "NiTe6O13", "space_group": "R-3", "property": "electronic permittivity and Born charges", "method": {"name": "HSE06 perturbation theory, with the ions held, on the structure from r²SCAN+U (U = 2.4 eV on Ni), in its magnetic order", "program": "dft", "known_error": "In our tests of HSE06 on 15 magnetic insulators, beside four in which it gave no value or didn't finish, the electronic permittivity was typically 6% from the measured one, and no crystal's mean error was much over 10%, except in two compounds of Eu, whose values were 20 and 51% too high."}, "notes": ["The indices and the reflectance, at normal incidence, hold well below the gap and above the vibrations, and the polarisability is by Clausius and Mossotti's relation. A single permittivity is a mean over directions, and the single index and the reflectance follow from the mean electronic permittivity. The principal indices are listed lowest first, and the birefringence is their spread.", "Tensors have x along a and y in the plane of a and b, and a Born tensor is that of the atom at its site's listed position, with a row for each direction of the field. An element's sites are numbered in the structure's order.", "The structure's stability wasn't tested in HSE06.", "The values leave out spin–orbit coupling.", "The remaining notes are on the crystal's structure and ground state.", "In our tests on oxides of divalent Mn or Ni, the gap in r²SCAN with a U was mostly too narrow, by up to 1.8 eV.", "r²SCAN+U can choose the wrong magnetic order, or give one to a crystal that really has none."], "structure": {"cell": {"a": 10.181, "c": 19.047}, "sites": [["Ni", "6c", 0, 0, 0.243], ["Te", "18f", 0.0637, 0.2331, 0.9089], ["Te", "18f", 0.0829, 0.238, 0.4047], ["O", "6c", 0, 0, 0.4127], ["O", "18f", 0.0028, 0.2528, 0.5523], ["O", "18f", 0.0551, 0.1936, 0.8127], ["O", "18f", 0.0554, 0.1833, 0.0698], ["O", "18f", 0.0932, 0.8894, 0.3066]], "relaxed_in": "r²SCAN+U (U = 2.4 eV on Ni)", "starting_structure": "a measured one from the Crystallography Open Database"}, "values": {"electronic_permittivity": 4.71, "refractive_index": 2.17, "principal_refractive_indices": [2.092, 2.208, 2.208], "birefringence": 0.116, "reflectance_below_the_gap": 0.136, "electronic_polarisability_Å3_per_formula_unit": 37.6, "electronic_permittivity_tensor": [[4.88, 0, 0], [0, 4.88, 0], [0, 0, 4.37]], "born_charges_e": [{"site": "Ni", "mean": 2.47, "tensor": [[2.51, 0.02, 0], [-0.02, 2.51, 0], [0, 0, 2.39]]}, {"site": "Te1", "mean": 4.71, "tensor": [[5.71, -0.8, 0.35], [-0.89, 4.91, -1.97], [-0.5, -0.71, 3.52]]}, {"site": "Te2", "mean": 4.48, "tensor": [[3.48, -0.01, 0.62], [0.03, 5.54, -0.83], [0.09, -0.32, 4.41]]}, {"site": "O1", "mean": -2.89, "tensor": [[-3.87, -0.92, 0], [0.92, -3.87, 0], [0, 0, -0.93]]}, {"site": "O2", "mean": -2.41, "tensor": [[-1.43, -0.43, 0.25], [-0.16, -4.19, 0.11], [0.52, 1.01, -1.61]]}, {"site": "O3", "mean": -2.07, "tensor": [[-1.42, -0.15, 0.2], [-0.26, -2.13, 0.8], [0.15, -0.2, -2.66]]}, {"site": "O4", "mean": -2.46, "tensor": [[-4.37, -0.65, -0.06], [-0.9, -1.61, 0.09], [-0.39, 0.29, -1.39]]}, {"site": "O5", "mean": -2.11, "tensor": [[-2.09, 1.0, 0.68], [0.54, -1.5, -0.07], [-0.14, -0.54, -2.75]]}]}, "ground_state": {"method": "r²SCAN+U", "program": "dft", "energy_above_hull_meV_per_atom": 7, "magnetic_order": "antiferromagnetic"}, "run_times": {"this_property": ["HSE06 single point (40 atoms, 9 k-points, spin-polarised): 91 s on 16 vCPUs (AMD EPYC).", "HSE06 DFPT permittivity and Born charges with their ground state (40 atoms, 9 k-points, further k-points of its own for the field's response, spin-polarised): 11 min on 32 vCPUs (AMD EPYC).", "Together these used 6.3 vCPU-hours."]}}